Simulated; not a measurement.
{"formula": "Cs3KAu6S5", "space_group": "P31m", "property": "electric field gradients and quadrupole couplings", "method": {"name": "r²SCAN+rVV10", "program": "dft", "known_error": "These runs use's own PAW data, which differ from the ground state's."}, "notes": ["The gradients are for atoms at rest. Vzz is the tensor's principal value of largest size. A coupling is the size of eQVzz/h, for the isotope's tabulated quadrupole moment Q (Stone, IAEA, INDC(NDS)-0833, 2021). A site's number counts its element's sites in the structure's order.", "Spin–orbit coupling is left out, which can move the gradients at and beside Au. In our tests it moved some heavy elements' by next to nothing, and Bi's in Bi₂Se₃ by over half.", "The remaining notes are on the crystal's structure and ground state.", "The gap in r²SCAN+rVV10 is typically 20 to 30% too narrow, by our tests."], "caution": "Some of these results are doubtful; see the notes after them.", "values": {"sites": {"Cs": {"Vzz_1e21_V_per_m2": 4.5, "asymmetry": 0.91, "isotope": "133Cs", "quadrupole_coupling_size_MHz": 0.373, "highest_NQR_line_MHz": 0.073}, "K": {"Vzz_1e21_V_per_m2": -1.42, "asymmetry": 0.0, "isotope": "39K", "quadrupole_coupling_size_MHz": 2.08, "highest_NQR_line_MHz": 1.04}, "Au": {"Vzz_1e21_V_per_m2": -55.3, "asymmetry": 0.11, "Vzz_axis": "towards a neighbouring S", "isotope": "197Au", "quadrupole_coupling_size_MHz": 731, "highest_NQR_line_MHz": 366}, "S1": {"Vzz_1e21_V_per_m2": -5.79, "asymmetry": 0.0, "isotope": "33S", "quadrupole_coupling_size_MHz": 9.71, "highest_NQR_line_MHz": 4.86}, "S2": {"Vzz_1e21_V_per_m2": -12.1, "asymmetry": 0.06, "isotope": "33S", "quadrupole_coupling_size_MHz": 20.3, "highest_NQR_line_MHz": 10.1}}}, "structure": {"cell": {"a": 10.306, "c": 4.987}, "sites": [["Cs", "3c", 0.4029, 0, 0], ["K", "1a", 0, 0, 0.2819], ["Au", "6d", 0.1698, 0.7239, 0.5199], ["S", "2b", "1/3", "2/3", 0.3017], ["S", "3c", 0.7711, 0, 0.7374]], "relaxed_in": "r²SCAN+rVV10", "starting_structure": "a calculated one, made by putting other elements into a structure from the Materials Project or the Crystallography Open Database and relaxing it with the learned potential PET-OMat"}, "ground_state": {"method": "r²SCAN+rVV10", "program": "dft", "energy_above_hull_meV_per_atom": 15, "magnetic_order": "none"}, "notes_on_the_results": {"notes": ["Among the atoms of Au, Vzz lies along 6 different directions.", "By Löwdin's projections in the DFT code, Au's d orbitals hold 9.64 electrons, and dxy + dx²−y² − (dxz + dyz)/2 − dz² is +0.25, with z along the axis of Vzz. These counts move charge from anions to cations, so they compare only between sites with like neighbours, and to about 0.03 electron. A positive imbalance makes Vzz more positive, but uneven p orbitals, which aren't counted, often outweigh it.", "The gradient at Au is less sure than the known error says. Those of linear gold(I) were 11 to 38% too small, and those of square-planar gold(III) up to 1.9 mm/s off, most of all where the measured one is near zero.", "Where the asymmetry is near 1, Vzz's sign and axis say little.", "The remaining notes are on the crystal's structure and ground state.", "The crystal's relaxation moved far from the starting structure."]}, "run_times": {"this_property": ["r²SCAN+rVV10 single point with electric field gradients (15 atoms, 128 k-points): 56 s on 4 vCPUs (Intel Xeon).", "r²SCAN+rVV10 single point (15 atoms, 128 k-points): 22 s on 16 vCPUs (Intel Xeon).", "Together these used 9.6 vCPU-minutes."]}}